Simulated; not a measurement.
{"formula": "YbMg2Cu9", "space_group": "P6_3/mmc", "property": "Bader charges", "method": {"name": "r²SCAN, with Bader's analysis of the density", "program": "our DFT code", "known_error": "In our tests on over 100 crystals, our DFT code's and VASP's mean charges of an element differed by 0.01 e in the median, and by about 0.3 e at most, in perchlorates, where our DFT code's match a calculation with all the electrons."}, "notes": ["Sites are numbered by element in the order of the structure's list, and are given only where an element's atoms differ by 0.05 e or more.", "A Bader charge is not an oxidation state: in a salt it's usually smaller, and in an alloy it also counts how the atoms share the space.", "Our own script averages the atoms' charges, and gives any maximum of the density on a bond between two like atoms of a non-metal or metalloid to those atoms.", "Electrons between the atoms, as in an electride, count as an atom's unless the density has a maximum there.", "The values leave out spin–orbit coupling.", "The remaining notes are on the crystal's structure and ground state.", "r²SCAN binds trivalent Yb too weakly, by about 0.6 eV for each Yb atom beyond its usual error, and divalent YbCl₂ by 0.4, in our tests against measurement. It also puts Yb's filled 4f levels too high, which narrows the gap of a compound of divalent Yb or closes it."], "structure": {"cell": {"a": 4.965, "c": 15.983}, "sites": [["Yb", "2c", "1/3", "2/3", 0.25], ["Mg", "4f", "1/3", "2/3", 0.0329], ["Cu", "2a", 0, 0, 0], ["Cu", "2b", 0, 0, 0.25], ["Cu", "2d", "1/3", "2/3", 0.75], ["Cu", "12k", 0.1679, 0.3358, 0.6235]], "relaxed_in": "r²SCAN", "starting_structure": "a calculated one from the Materials Project"}, "values": {"mean_charges_e": {"Yb": 1.42, "Mg": 1.55, "Cu": -0.5}, "charges_of_unlike_sites_e": {"Cu1": -0.74, "Cu2": -0.3, "Cu3": -0.3, "Cu4": -0.53}, "mean_basin_volumes_Å3": {"Yb": 15.4, "Mg": 6.3, "Cu": 15.8}}, "ground_state": {"method": "r²SCAN", "program": "our DFT code", "energy_above_hull_meV_per_atom": 0, "magnetic_order": "none"}, "notes_on_the_results": {"notes": ["The remaining notes are on the crystal's structure and ground state.", "Spin–orbit coupling takes the ground state's density of states at the Fermi level from 0.42 to 0.54 per eV per atom."]}, "run_times": {"this_property": ["Our DFT code, r²SCAN single point with Bader charges (24 atoms, 400 k-points): 76 s on 16 vCPUs (Intel Xeon)."]}}